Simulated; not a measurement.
{"formula": "Ce3AlN", "space_group": "Pm-3m", "property": "electric field gradients and quadrupole couplings", "method": {"name": "r²SCAN", "program": "dft", "known_error": "In our tests on 74 crystals, none a known magnet or with a U, 83 quadrupole couplings lay typically 10% from the measured ones, but small ones can be far off, and in four salts with nearly degenerate d orbitals Fe's Mössbauer splittings were mostly 1.6 to 3 times too large."}, "notes": ["The gradients are for atoms at rest. Vzz is the tensor's principal value of largest size, in 10²¹ V/m², and η its asymmetry.", "Nothing at Ce counts as a value, since the f shell may be partly filled, and this calculation can't be relied on for which of its orbitals are filled.", "Vzz at other sites: Al 0 by symmetry, N 0 by symmetry.", "Spin–orbit coupling is left out, which can move the gradients at and beside Ce. In our tests it moved some heavy elements' by next to nothing, and Bi's in Bi₂Se₃ by over half.", "The gradients are those of the magnetic state, whose order, uneven filling of the orbitals or slight distortion can give a site a gradient or an asymmetry that the structure's symmetry forbids.", "The remaining notes are on the crystal's structure and ground state.", "r²SCAN leaves the 4f electron of trivalent Ce at the Fermi level, which can make an insulator a metal. A partly filled 4f shell has several states in r²SCAN, and a calculation can end in one that is up to 0.1 eV per atom above the lowest.", "r²SCAN can give a metal moments that are too large, or that the real one lacks, and can choose the wrong order."], "caution": "Some of these results are doubtful; see the notes after them.", "values": {"sites": null}, "structure": {"cell": {"a": 4.912}, "sites": [["Ce", "3c", 0, 0.5, 0.5], ["Al", "1a", 0, 0, 0], ["N", "1b", 0.5, 0.5, 0.5]], "relaxed_in": "r²SCAN", "starting_structure": "a calculated one from the Materials Project"}, "ground_state": {"method": "r²SCAN", "program": "dft", "energy_above_hull_meV_per_atom": 0, "magnetic_order": "ferromagnetic", "kind_of_order_is_decided_in_this_method": false}, "notes_on_the_results": {"notes": ["At Ce, Vzz = −26.0 along ⟨100⟩ (towards a neighbouring N) and η = 0.", "At another element's site that isn't called unsure, a coarser mesh of k-points may change the gradient by up to a quarter, or by 0.04 × 10²¹ V/m² where it is small.", "The remaining notes are on the crystal's structure and ground state.", "The magnetic order is undecided, since the lowest states are too close to rank with confidence."]}, "run_times": {"this_property": ["r²SCAN single point with electric field gradients, 2 runs (5 atoms, spin-polarised): 43 s (1,458 k-points) and 73 s (3,456 k-points) on 4 vCPUs (AMD EPYC)."]}}